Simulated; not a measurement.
{"formula": "ZnO", "space_group": "P6_3mc", "property": "lattice thermal conductivity", "of": {"temperature_K": 600}, "method": {"name": "the phonons' Boltzmann equation with three-phonon, four-phonon and isotope scattering, and wave-like tunnelling between branches, on forces from r²SCAN", "program": "The DFT code, phono3py 4.13 and FourPhonon 1.3, with our own scripts for the force constants", "known_error": "In our tests near 300 K, some in PBEsol, crystals that were too anharmonic for this method or had imaginary modes came out at 0.3 to 4 times the measured value."}, "notes": ["An element's sites are numbered in the order in which the structure lists them.", "Wavevectors q are in the reciprocal axes of the conventional cell.", "The remaining notes are on the crystal's structure and ground state.", "A crystal with this formula and space group has been made, but this one began from another, predicted structure, and needn't have the same arrangement of atoms.", "The gap of an oxide of Zn, Cd, In or tetravalent Sn in r²SCAN is often half the real one."], "caution": "Some of these results are doubtful; see the notes after them.", "values": {"conductivity_W_per_m_K": null}, "structure": {"cell": {"a": 3.224, "c": 15.732}, "sites": [["Zn", "2a", 0, 0, 0], ["Zn", "2b", "1/3", "2/3", 0.1665], ["Zn", "2b", "1/3", "2/3", 0.8333], ["O", "2a", 0, 0, 0.1252], ["O", "2b", "1/3", "2/3", 0.292], ["O", "2b", "1/3", "2/3", 0.9588]], "relaxed_in": "r²SCAN", "starting_structure": "a calculated one from the Open Quantum Materials Database"}, "ground_state": {"method": "r²SCAN", "program": "dft", "energy_above_hull_meV_per_atom": 6, "magnetic_order": "none"}, "notes_on_the_results": {"notes": ["The conductivity isn't settled, since in displacements as large as thermal motion's at 600 K the cubic forces are 31.9% of the harmonic ones, and we trust force constants of the lattice at rest only up to 30%. Its phonons' widths are on average 1.9% of their frequencies. The fitted force constants give no imaginary phonon.", "The solution itself came to 14.6 W/(m K), as a mean over directions. That and the figures below may be far off, and count as no values. In our tests, crystals that were too anharmonic mostly came out at 0.4 to 0.9 times their measured conductivities, but CuI at 4 times. The force constants were fitted to the forces in 90 randomly displaced supercells, with Born charges found by perturbation theory with r²SCAN.", "By direction, the solution came to 15.0 W/(m K) in the plane of a and b, and 13.9 along c.", "The heat capacity is 3.30 MJ/(m³ K). In displacements as large as classical thermal motion's, the cubic forces are 32% of the harmonic ones. The strongest bonds set that figure, which says little of a loosely held atom. Over all the modes, most of which carry little heat, the phonons' widths are on average 1.9% of their frequencies. Four-phonon collisions make 26% of the scattering of those that carry the heat.", "Half of the heat is carried by phonons below 76 cm⁻¹, and nine tenths below 175, in a spectrum that reaches 563 and whose widest gap runs from 265 to 387. Half is carried by free paths of over 35 nm, in modes that hold 1.9% of the heat capacity. Half is carried by phonons that are faster than 2.8 km/s, and half by those that live longer than 13 ps. These medians follow whichever modes still carry the heat, so more scattering can raise them.", "By frequency, in steps of 25 cm⁻¹ from zero, the shares of the heat are 4, 24, 22, 15, 12, 8, 6, 3 and 2%, with 4% above 225. By branch, counted from the lowest at each wavevector, the first 6 carry 10, 14, 13, 8, 14 and 3%, and the other 30 together 38%.", "These are the 8 modes with the largest shares of the heat on this mesh of 675 wavevectors, each with its number of equivalent wavevectors, its frequency, speed and lifetime, and their joint share: branch 3 at q = (1/15, 0, 0), ×6, 48 cm⁻¹, 5.8 km/s, 54 ps, 6.2%; branch 5 at q = (1/15, 0, 1/3), ×12, 61 cm⁻¹, 5.5 km/s, 33 ps, 5.9%; branch 5 at q = (0, 0, 1/3), ×2, 47 cm⁻¹, 6.5 km/s, 93 ps, 4.7%; branch 2 at q = (1/15, 0, 1/3), ×12, 32 cm⁻¹, 3.8 km/s, 43 ps, 3.7%; branch 1 at q = (1/15, 0, 1/3), ×12, 27 cm⁻¹, 2.5 km/s, 56 ps, 2.0%; branch 2 at q = (1/15, 1/15, 1/3), ×12, 43 cm⁻¹, 2.9 km/s, 35 ps, 1.4%; branch 1 at q = (1/15, 0, 0), ×6, 20 cm⁻¹, 2.5 km/s, 63 ps, 1.4%; branch 7 at q = (1/15, 1/15, 0), ×6, 83 cm⁻¹, 5.5 km/s, 17 ps, 1.3%. The modes nearest Γ also stand for the longer waves that the mesh misses, so their shares, and those of the lowest frequencies, depend on the mesh. The four-phonon rates are sampled at random, so the lifetime and share of a mode that is scattered mostly that way can be far off.", "It would be 39% higher without four-phonon scattering, 4% higher with one isotope of each element, and 1% lower by relaxation times, which treat every collision as resisting the flow. Tunnelling between modes gives 5% of it, or 0.68 W/(m K), which is left out of the shares of the heat above. Our own correction for the longest sound waves, which phono3py's mesh samples poorly, gives 10% of the conductivity. In grains of 100 nm, whose walls scatter every phonon, it is 9.64 W/(m K), or 66% as much. Of the heat in those grains, tunnelling aside, half is carried below 98 cm⁻¹ and nine tenths below 200, and the lowest three branches carry 29%. With the bulk crystal's tunnelling, the conductivity within such a grain is 10.4 W/(m K) along a, 10.4 along b and 8.20 along c. Tunnelling isn't calculated again for the mean values without four-phonon scattering, with one isotope of each element and in grains, but is held at 0.68 W/(m K).", "By the fitted force constants, the lowest optical mode at Γ is 48 cm⁻¹, moving the atoms mostly perpendicular to c, with 82% of its kinetic energy on Zn (47% on Zn1 and 35% on Zn2) and 18% on O (10% on O3); and the lowest mode of the waves that double the cell, at A, is 26 cm⁻¹, moving the atoms mostly perpendicular to c, with 81% of its kinetic energy on Zn (27% on Zn1 and 27% on Zn2) and 19% on O. Under 40 cm⁻¹ the fit can be off by tens of cm⁻¹, and can hide a weak instability.", "A separate calculation of its harmonic spectrum, by frozen waves, found no imaginary mode at its own wavevectors.", "The remaining notes are on the crystal's structure and ground state.", "The crystal lies 6 meV per atom above another structure of this formula, a measured one (COD 2300450) in space group P6_3mc too but with its atoms arranged differently."]}, "run_times": {"this_property": ["Drawing of randomly displaced supercells: 1 s on 4 vCPUs (Intel Xeon).", "r²SCAN single point, 66 runs: from 13 s (36 atoms, 9 k-points) to 49 s (60 atoms, 6 k-points) on 4 vCPUs (AMD EPYC), summing to 26 min.", "r²SCAN single point, 28 runs: from 9 s (60 atoms, 10 k-points) to 23 s (60 atoms, 24 k-points) on 16 vCPUs (AMD EPYC), summing to 6.5 min.", "r²SCAN DFPT permittivity and Born charges with their ground state (12 atoms, 200 k-points, 675-point k-mesh for the density and further k-points of its own for the field's response): 50 s on 16 vCPUs (AMD EPYC).", "phono3py and FourPhonon, phonon Boltzmann transport with three-phonon scattering and randomly sampled four-phonon processes, after a fit of force constants to given forces (12 atoms, 675 three-phonon q-points): 2.7 min on 16 vCPUs (Intel Xeon).", "Together these used 4.4 vCPU-hours."]}}